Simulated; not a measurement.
{"formula": "La3AuGe", "space_group": "P-1", "property": "relaxed structure and formation energy", "method": {"name": "r²SCAN", "program": "our DFT code", "known_error": "On alloys and other crystals with few anions or none in our tests, it missed measured formation enthalpies by 0.05 eV per atom and volumes by 1.5% on average. Its competing phases and elements may have used any of our builds. Put on one zero, their energies agreed within 0.13 meV per atom in nine of ten, but about one magnetic run in fifty ended in another state."}, "notes": ["The values with spin–orbit coupling rest on a further run, with no atom moved and the spins started along c. All the others leave it out. In our tests on six compounds, our DFT code and VASP differed by 0.01 eV per atom on average in the coupling's effect on the formation energy.", "The hull is built from a list of measured and predicted phases of these elements, in the same method. Most of those were relaxed by a learned potential and then loosely by DFT, which in a few left the potential's cell as it was.", "In our tests the cohesive energies of 22 transition metals missed by 0.4 eV per atom on average, and a compound carries its elements' errors in proportion.", "The states at the Fermi level are averaged over about 0.1 eV.", "A label such as La1 counts that element's sites, in the structure's order.", "The formation energy is relative to double hcp La, fcc Au and diamond Ge.", "Our list of phases has no other structure of this formula, so none was compared.", "r²SCAN can give a metal moments that are too large, or that the real one lacks, and can choose the wrong order."], "caution": "Some of these results are doubtful; see the notes after them.", "values": {"formation_energy_eV_per_atom": -0.743, "energy_above_hull_meV_per_atom": 84, "cohesive_energy_eV_per_atom": 4.56, "band_gap_eV": 0.0, "states_at_fermi_level_per_eV_per_atom": 0.71, "unenhanced_sommerfeld_coefficient_mJ_per_K2_per_mol_of_atoms": 1.68, "density_g_per_cm3": 7.58, "volume_Å3_per_atom": 30.05, "magnetic_order": "ferrimagnetic", "kind_of_order_is_decided_in_this_method": false, "net_moment_μB_per_formula_unit": 0.05, "formation_energy_with_spin_orbit_eV_per_atom": -0.754, "band_gap_with_spin_orbit_eV": 0.0, "states_at_fermi_level_with_spin_orbit_per_eV_per_atom": 0.71, "dimensions_of_bonding": 3, "is_polar": false, "nearest_neighbours_Å": {"Au–Ge": 2.95, "La–Au": 3.11, "La–Ge": 3.16}, "neighbours": {"La1": "1 Au at 3.12 Å, 3 Ge (1 at 3.16, 1 at 3.30 and 1 at 3.35 Å) and 7 La at 3.42 to 4.12 Å", "La2": "2 Ge at 3.18 and 3.22 Å, 4 Au at 3.18 to 3.43 Å and 8 La at 3.80 to 4.14 Å", "La3": "2 Au at 3.11 and 3.19 Å, 3 Ge (1 at 3.18, 1 at 3.22 and 1 at 3.29 Å) and 7 La at 3.67 to 4.02 Å", "Au": "1 Ge at 2.95 Å, 7 La at 3.11 to 3.43 Å and 1 Au at 3.17 Å", "Ge": "1 Au at 2.95 Å and 8 La at 3.16 to 3.35 Å"}, "shortest_distances_of_other_pairs_Å": {"Ge–Ge": 3.87}, "lowest_mixture_of_other_formulas": [{"formula": "La4Ge3", "space_group": "I-43d", "share_of_atoms": 0.467, "formation_energy_eV_per_atom": -0.974, "structure_is_by_analogy": true}, {"formula": "La2Au", "space_group": "Pnma", "share_of_atoms": 0.4, "formation_energy_eV_per_atom": -0.632, "structure_is_from": "the Materials Project"}, {"formula": "LaAu", "space_group": "Cmcm", "share_of_atoms": 0.133, "formation_energy_eV_per_atom": -0.9, "structure_is_from": "the Materials Project"}], "energy_above_that_mixture_meV_per_atom": 84}, "structure": {"cell": {"a": 6.221, "b": 6.269, "c": 8.195, "alpha": 82.64, "beta": 76.39, "gamma": 75.94}, "sites": [["La", "2i", 0.0595, 0.2143, 0.0785], ["La", "2i", 0.2083, 0.1919, 0.5307], ["La", "2i", 0.4173, 0.6625, 0.1914], ["Au", "2i", 0.2751, 0.6651, 0.5809], ["Ge", "2i", 0.4346, 0.8777, 0.8164]], "relaxed_in": "r²SCAN", "before_relaxation": {"source": "a calculated one from the Alexandria database", "space_group": "P-1", "cell": {"a": 6.11, "b": 6.256, "c": 8.18, "alpha": 81.9, "beta": 76.35, "gamma": 77.34}, "sites": [["La", "2i", 0.0736, 0.2224, 0.0588], ["La", "2i", 0.2176, 0.1872, 0.5296], ["La", "2i", 0.3964, 0.6498, 0.1966], ["Au", "2i", 0.26, 0.6616, 0.593], ["Ge", "2i", 0.4322, 0.879, 0.8242]]}}, "notes_on_the_results": {"notes": ["DFT reaches this structure both by itself and after a learned potential has taken the relaxation's first steps. No distortion of lower symmetry was looked for, except any that an order of spins or orbitals brings, so the crystal may be unstable against one.", "A rougher run with slight opposed spins ended close enough in energy to parallel spins that those may not be the lowest, so the kind of order isn't decided."]}, "run_times": {"relaxation_and_ground_state": ["The learned potential PET-MAD, first guess at the structure, which DFT may not use (10 atoms): 11 s on 4 vCPUs (AMD EPYC).", "Our DFT code, r²SCAN single point, 2 runs (10 atoms, spin-polarised): 47 s (32 k-points) and 66 s (40 k-points) on 4 vCPUs (AMD EPYC).", "Our DFT code, r²SCAN single point, 12 runs: from 11 s (10 atoms, 120 k-points, light settings) to 2.1 min (10 atoms, 320 k-points, spin-polarised) on 16 vCPUs (AMD EPYC), summing to 10 min.", "Our DFT code, r²SCAN relaxation, 4 runs (10 atoms): from 40 s (140 k-points, 8 steps) to 98 s (140 k-points, spin-polarised, 7 steps) on 16 vCPUs (AMD EPYC), summing to 5.1 min.", "Our DFT code, r²SCAN single point with band energies (10 atoms, 320 k-points, bands at 412 k-points, spin-polarised): 2.1 min on 16 vCPUs (AMD EPYC).", "Our DFT code, r²SCAN single point with density of states (10 atoms, 75 k-points, 600-point k-mesh for the density of states, spin-polarised): 48 s on 16 vCPUs (AMD EPYC).", "Our DFT code, r²SCAN+SOC single point with density of states (10 atoms, 75 k-points, 600-point k-mesh for the density of states): 4.6 min on 16 vCPUs (AMD EPYC).", "Together these used 6.3 vCPU-hours."]}}